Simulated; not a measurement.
{"formula": "MnPaI6", "space_group": "C2/m", "property": "relaxed structure and formation energy", "method": {"name": "r²SCAN+U+rVV10 (U = 1.7 eV on Mn)", "program": "dft", "known_error": "On oxides and halides with a U in our tests, it missed measured formation enthalpies by 0.03 eV per atom and volumes by 2% on average."}, "notes": ["A learned potential took the relaxation's first steps, and DFT finished it. No distortion of lower symmetry was looked for, except any that an order of spins or orbitals brings, so the crystal may be unstable against one.", "The values with spin–orbit coupling rest on a further run, with no atom moved and the spins started along c. All the others leave it out. With Pa to Cm we haven't tested the coupling's effect on the formation energy against measurement, and it can differ much between functionals and between programs.", "The hull is built from a list of measured and predicted phases of these elements, in the same method. Most of those were relaxed by a learned potential and then loosely by DFT, which in a few left the potential's cell as it was.", "The energies of the metals with a U, and of O₂, F₂ and Cl₂, each have a shift that is fitted to measured formation enthalpies.", "A label such as I1 counts that element's sites, in the structure's order.", "Our list of phases has no other structure of this formula, so none was compared.", "Few compounds of Pa have been made, so a missing competing phase is likelier than usual.", "A partly filled 5f shell has several states in r²SCAN, and a calculation can end in one that is up to 0.1 eV per atom above the lowest, with another gap and another ranking of the magnetic orders.", "The moments on protactinium are the spins alone, without the orbital moment, which opposes the spin and is usually as large or larger. The real moments on protactinium, and their order, may be quite different, or they may vanish.", "Protactinium has no stable isotope, so this crystal is radioactive.", "With spin–orbit coupling a gap in r²SCAN+U+rVV10 is usually too narrow, so it needn't be nearer the real one than the gap without.", "r²SCAN+U+rVV10 can choose the wrong magnetic order, or give one to a crystal that really has none."], "caution": "Some of these results are doubtful; see the notes after them.", "values": {"formation_energy_eV_per_atom": -0.989, "energy_above_hull_meV_per_atom": 30, "band_gap_eV": 1.04, "gap_is_direct": true, "least_direct_gap_eV": 1.04, "density_g_per_cm3": 5.41, "volume_Å3_per_atom": 40.21, "magnetic_order": "ferromagnetic", "kind_of_order_is_decided_in_this_method": false, "net_moment_μB_per_formula_unit": 6.0, "formation_energy_with_spin_orbit_eV_per_atom": -0.974, "band_gap_with_spin_orbit_eV": 0.87, "dimensions_of_bonding": 2, "is_polar": false, "nearest_neighbours_Å": {"Mn–I": 2.9, "Pa–I": 2.99}, "neighbours": {"Mn": "6 I (4 at 2.90 and 2 at 2.98 Å) [MnI₆ octahedron]", "Pa": "6 I (2 at 2.99 and 4 at 3.05 Å) [PaI₆ octahedron, angles 87 to 93°]", "I1": "1 Mn at 2.98 Å and 1 Pa at 2.99 Å", "I2": "1 Mn at 2.90 Å and 1 Pa at 3.05 Å"}, "lowest_mixture_of_other_formulas": [{"formula": "PaI4", "space_group": "P2_1/c", "share_of_atoms": 0.625, "formation_energy_eV_per_atom": -1.122, "structure_is_by_analogy": true}, {"formula": "MnI2", "space_group": "P-3m1", "share_of_atoms": 0.375, "formation_energy_eV_per_atom": -0.848, "structure_is_from": "the Materials Project"}], "energy_above_that_mixture_meV_per_atom": 30}, "structure": {"cell": {"a": 7.305, "b": 12.788, "c": 7.31, "beta": 109.58}, "sites": [["Mn", "2a", 0, 0, 0], ["Pa", "2d", 0, 0.5, 0.5], ["I", "4i", 0.2509, 0, 0.7524], ["I", "8j", 0.2361, 0.1639, 0.2396]], "relaxed_in": "r²SCAN+U+rVV10 (U = 1.7 eV on Mn)", "before_relaxation": {"source": "a calculated one from the Alexandria database", "space_group": "C2/m", "cell": {"a": 7.35, "b": 14.565, "c": 7.349, "beta": 109.85}, "sites": [["Mn", "2a", 0, 0, 0], ["Pa", "2d", 0, 0.5, 0.5], ["I", "4i", 0.2512, 0, 0.7486], ["I", "8j", 0.236, 0.1434, 0.236]]}}, "notes_on_the_results": {"notes": ["Through its 6 I, Mn shares edges with 2 Pa, and corners with 2 Pa. Through its 6 I, Pa shares edges with 2 Mn, and corners with 2 Mn.", "The strongest bonds, judged by their lengths, form layers, and the shortest contact between those is I–I at 4.20 Å.", "The formation energy is relative to Mn's fitted energy, tetragonal Pa and solid I₂.", "The magnetic order is undecided, since the lowest states are too close to rank with confidence.", "Occupations of the d shells' natural orbitals, out of 1 for each spin, with U = 1.7 eV on Mn: Mn, majority 1.00 × 4, 0.99 and minority 0.12, 0.09, 0.03, 0.02 × 2.", "The band gap is direct, at a point near k = (0.32, 0.03, −0.27). Both edges of the gap belong to the majority spin. The valence bands are as high at the zone-boundary point k = (0, 0, 0.5), to within 0.01 eV. r²SCAN puts the filled 5f levels of protactinium too high and the empty ones too low, so the real gap may be much wider than r²SCAN's, as it was by 1.5 to 2 eV in our tests of three dioxides. Here k is in the reciprocal axes of the conventional cell."]}, "run_times": {"relaxation_and_ground_state": ["The learned potential PET-OMat, first guess at the structure, which DFT may not use (8 atoms): 7 s on 4 vCPUs (Intel Xeon).", "r²SCAN+U+rVV10 single point, 6 runs (8 atoms, spin-polarised): from 46 s (36 k-points, light settings) to 99 s (36 k-points) on 4 vCPUs (Intel Xeon), summing to 5.8 min.", "r²SCAN+U+rVV10 single point, 15 runs (spin-polarised, light settings): from 21 s (16 atoms, 18 k-points) to 2.0 min (32 atoms, 16 k-points) on 16 vCPUs, summing to 12 min.", "r²SCAN+U+rVV10 relaxation, 5 runs (spin-polarised): from 47 s (8 atoms, 36 k-points, 2 steps) to 4.0 min (8 atoms, 150 k-points, 3 steps) on 16 vCPUs (Intel Xeon), summing to 12 min.", "r²SCAN+U+rVV10 single point with band energies, 4 runs (8 atoms, 150 k-points, spin-polarised): from 28 s (bands at 27 k-points) to 33 s (bands at 30 k-points) on 16 vCPUs (AMD EPYC), summing to 2.1 min.", "r²SCAN+U+rVV10 single point with band energies (8 atoms, 3×3×3 k-mesh, bands at 16 k-points, spin-polarised): 82 s on 4 vCPUs (Intel Xeon).", "r²SCAN+U+rVV10+SOC single point with band energies, 2 runs (8 atoms, 3×3×3 k-mesh): 2.4 min (bands at 16 k-points) and 3.9 min (with a search for the band edges over many further k-points) on 16 vCPUs.", "Together these used 9.2 vCPU-hours."]}}